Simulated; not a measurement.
{"material": "P-3m1 TiSe₂(0001) on P6₃/mmc Sm(0001)", "family": "joints between two conductors", "design": {"substrate": "Sm", "film": "TiSe2", "fit": 1}, "method": "One abrupt interface between two stoichiometric slabs in vacuum, at 0 K, with the film strained to the substrate. Indices are on the axes of each space group's standard setting. Each crystal was relaxed beforehand in r²SCAN+rVV10 in VASP. The learned potential PET-MAD ranked its faces and endings, and with D3 chose the arrangement, and but for magnetic metals and some other magnets set the film's thinning and inner displacements and each slab's far face, which DFT holds as they are. r²SCAN+rVV10 in our DFT code (PAW, 480 eV, dipole correction) relaxed up to 6 Å on each side of the interface, and the same atoms of each slab alone, for up to three pairs of endings. The values are those of the pair with the highest work of separation less the cost of its two cuts, which is the potential's less what the bare slabs gain in DFT.", "check_against_measurements": {"summary": "The works were compared with published values for 30 pairs. The 6 pairs of solid elements, whose values rest on estimated surface energies, were 0.27 J/m² off (root mean square), but the 24 of a metal on a carbide, nitride or boride, mostly measured as liquid drops and then raised by 28% (the median by which the solid metals' calculated surface energies exceed their liquids' measured surface tensions), were 1.3 J/m² too high on average, and their differences hardly beat predicting none (1.15 against 1.26 J/m²). The work functions of 41 faces, nearly all of elements, were 0.31 eV off, and 0.11 eV too low on average. Works between other compounds, and the distance, are unchecked. About a fifth of the library was added after this comparison: most of its magnets, ordered alloys and semimetals, every crystal of over 24 atoms, and those with Pr, Nd or a noble gas.", "properties": {"work of separation": {"bar": "missed, with an error in a change of 1.18 J/m², against a bar of 0.45 and 1.44 for predicting no change", "least_change_taken_as_resolved": "1.45 J/m²"}, "contact potential": {"bar": "missed, with an error in a change of 0.41 eV, against a bar of 0.30 and 0.82 for predicting no change", "least_change_taken_as_resolved": "0.45 eV"}}}, "known_limit": "Where our DFT code holds a lanthanide's 4f shell in the core, it uses pslibrary's PAW files with an added f projector. That projector was set by agreement with VASP, so a repeat in VASP isn't wholly independent.", "warnings": ["The 4f electrons of Sm are held in the core, as for a trivalent atom, by pslibrary's PAW files with an added f projector that was set by agreement with VASP.", "Nothing tests how far the two crystals would react in time, or whether this interface could be grown. Other faces, endings or oxygen contents can give very different values."], "caution": "Some of these results are doubtful; see the notes after them.", "substrate": {"formula": "Sm", "space_group": "P6_3/mmc", "lattice_lengths_A": [3.631, 3.631, 11.685], "face": "(0001)", "cells_in_the_ending": 1, "outer_planes_before_relaxing": "Sm, Sm at 2.9 Å", "bare_work_function_eV": 3.36}, "film": {"formula": "TiSe2", "space_group": "P-3m1", "lattice_lengths_A": [3.546, 3.546, 6.074], "face": "(0001)", "cells_in_the_ending": 1, "outer_planes_before_relaxing": "Se, Ti at 1.5 Å", "on_the_relaxed_bare_face": "each element's outermost atom lies at a depth of 0.0 Å for Se and 1.5 Å for Ti", "note": "The lattice lengths are the unstrained crystal's, and the bare levels the strained film's.", "bare_work_function_eV": 5.59}, "fit": "1 cell of TiSe₂(0001) on 1 of Sm(0001), with [2-1-10] along [11-20], in 11.4 Å² and 10 atoms; the film is strained by +2.4% and +2.4% in the plane and −1.1% along its normal", "values": {"work_of_separation_J_per_m2": 2.84, "shortest_distance_across_A": 2.96, "contact_potential_eV": 2.23}, "standard_errors": {}, "definitions": {"work_of_separation_J_per_m2": "The energy to part the interface into two relaxed slabs, with the film still strained.", "shortest_distance_across_A": "The shortest distance between an atom of the substrate and one of the film.", "contact_potential_eV": "The film's work function less the substrate's, on the bare faces that join."}, "search": ["the learned potential PET-MAD, with D3's dispersion, relaxed 32 placings, and has a work of separation of 3.29 J/m² for this one", "Sm ends, before relaxing and in one cell of its face, in Sm, Sm at 2.9 Å", "TiSe₂ ends, before relaxing and in one cell of its face, in Se, Ti at 1.5 Å", "the potential has no spin, and was given Y in place of Sm"], "other_endings": [], "bonding": "shortest distance across 2.96 Å (Se–Sm, the film's atom first); contacts within 1.17 times their covalent radii and 0.7 Å of both atoms' shortest: Se–Sm 26.3 per nm² at 2.96 Å", "structure": {"cell_A": [[3.631, 0.0, 0.0], [-1.816, 3.145, 0.0], [0.0, 0.0, 33.6]], "symbols": "Sm Sm Sm Sm Se Ti Se Se Ti Se", "substrate_atoms": 4, "positions_from_the_learned_potential_A": [[0.0, 2.09, 7.04], [0.01, 0.0, 9.83], [1.81, 1.06, 12.76], [3.61, 0.01, 15.6], [1.79, 1.06, 26.56], [3.6, 0.0, 25.07], [-0.02, 2.11, 23.58], [1.79, 1.06, 20.63], [3.61, 0.02, 19.21], [-0.02, 2.11, 17.58]], "relaxed_positions_A": [[0.0, 2.09, 7.04], [0.01, 0.0, 9.83], [1.8, 1.07, 12.75], [3.63, 0.01, 15.64], [1.81, 1.06, 26.73], [3.61, -0.0, 25.25], [-0.01, 2.11, 23.76], [1.81, 1.06, 20.78], [3.62, 0.01, 19.35], [-0.0, 2.1, 17.73]], "largest_force_eV_per_A": 0.02}, "notes_on_the_results": {"warnings": ["TiSe₂ has few states at its Fermi level, which its faces, strain or doping can therefore move, and it's calculated without spin–orbit coupling."]}, "run_times": ["structure search with the learned potential PET-MAD and D3 (10 atoms): 55 s on 16 vCPUs (Intel Xeon).", "r²SCAN+rVV10 relaxation of a slab in our DFT code, 2 runs (6 to 10 atoms): 19 to 27 s each on 16 vCPUs (Intel Xeon).", "r²SCAN+rVV10 single point of a slab in our DFT code, 2 runs (6 to 10 atoms): 28 to 80 s each on 16 vCPUs (Intel Xeon).", "r²SCAN+rVV10 relaxation of a slab in our DFT code (4 atoms): 43 s on 16 vCPUs (Intel Xeon).", "r²SCAN+rVV10 single point of a slab in our DFT code (4 atoms): 49 s on 16 vCPUs (Intel Xeon)."]}